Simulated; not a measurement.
{"formula": "C18H20N2S2", "space_group": "P-1", "property": "refractive index and optical absorption", "method": {"name": "r²SCAN+rVV10 by independent particles, moved to HSE06's gap, without excitons, local fields, phonons or spin–orbit coupling", "program": "dft", "known_error": "In our tests on three crystals of molecules or rare-gas atoms the refractive index was 6 to 9% too high, partly because their relaxed cells are denser than the measured ones."}, "notes": ["Local fields, which are strong in a molecule or a molecular ion, would lower the index most along its bonds, and can halve the birefringence.", "The onsets rest on HSE06's gap, which is too narrow in such crystals, and leave out excitons, which lower a real edge and so take back much of that error, or reverse it. In our two tests, that gap lay 0.3 and 0.4 eV above the measured edge of absorption.", "Coordinates of k are in the reciprocal axes of the conventional cell.", "The remaining notes are on the crystal's structure and ground state.", "In a crystal of molecules, the gap in r²SCAN+rVV10 was typically 35 to 45% narrower than by G₀W₀ in our tests."], "structure": {"cell": {"a": 4.736, "b": 6.931, "c": 12.212, "alpha": 86.86, "beta": 85.13, "gamma": 75.97}, "sites": [["C", "2i", 0.0466, 0.4419, 0.0532], ["C", "2i", 0.2053, 0.2713, 0.5162], ["C", "2i", 0.2347, 0.7207, 0.8263], ["C", "2i", 0.2525, 0.0047, 0.331], ["C", "2i", 0.2578, 0.8559, 0.2589], ["C", "2i", 0.4023, 0.02, 0.8653], ["C", "2i", 0.406, 0.8672, 0.7945], ["C", "2i", 0.4211, 0.1433, 0.3061], ["C", "2i", 0.431, 0.8426, 0.1605], ["H", "2i", 0.0223, 0.5459, 0.1204], ["H", "2i", -0.0218, 0.2908, 0.4981], ["H", "2i", 0.1148, 0.0131, 0.4067], ["H", "2i", 0.1243, 0.7504, 0.2796], ["H", "2i", 0.2186, 0.3764, 0.5777], ["H", "2i", 0.2139, 0.6192, 0.7627], ["H", "2i", 0.2786, 0.3671, 0.0415], ["H", "2i", 0.2627, 0.0282, 0.9409], ["H", "2i", 0.294, 0.1211, 0.5485], ["H", "2i", 0.4299, 0.7285, 0.1035], ["N", "2i", 0.117, 0.7076, 0.9231], ["S", "2i", 0.4247, 0.3309, 0.3977]], "relaxed_in": "r²SCAN+rVV10", "starting_structure": "a measured one from the Crystallography Open Database"}, "values": {"refractive_index_at_long_wavelengths": 1.87, "electronic_permittivity": 3.5, "refractive_index_at_589_nm": 1.94, "refractive_index_at_589_nm_by_polarisation": {"at 46° from a": 1.6, "at 38° from b": 2.04, "at 49° from a": 2.14}, "birefringence_at_long_wavelengths": 0.46, "birefringence_at_589_nm": 0.541, "abbe_number": 16, "onset_of_direct_absorption_at_1_per_μm_eV": 3.76, "onset_above_band_gap_eV": 0.21, "onset_of_direct_absorption_at_10_per_μm_eV": 3.81, "direct_absorption_at_589_nm_per_μm": 0, "efficiency_of_an_ideal_solar_cell_0.5_μm_thick_by_direct_absorption_percent": 0.3}, "ground_state": {"method": "r²SCAN+rVV10", "program": "dft", "energy_above_hull_meV_per_atom": 183, "magnetic_order": "none"}, "notes_on_the_results": {"notes": ["Every transition is moved up by 0.79 eV, which makes the least direct gap 3.76 eV, as in HSE06. The band gap in HSE06 is 3.55 eV, and without phonons nothing is absorbed between the two.", "The transition across r²SCAN+rVV10's least direct gap, at the zone-boundary point k = (0.5, 0, 0), is weak: its Kane energy 2|p|²/m is 0.91 eV, as a mean over polarisations. The first transition at that point whose mean Kane energy is 1 eV or more lies 0.76 eV higher. But absorption is strong just above that gap, so the transition across the least direct gap doesn't describe the edge.", "The polarisations' onsets lie close together: their spread, from where one reaches 1 per μm to where all do, is 0.08 eV.", "Up to 11 eV, the mean ε₂, smoothed by 0.1 eV, has peaks of 3.3 at 4.0 eV, 4.9 at 5.0 eV, 3.7 at 6.0 eV and 1.9 at 7.0 eV.", "The remaining notes are on the crystal's structure and ground state.", "Its volume ends 8% smaller than in the measured structure from which it began. The calculation leaves out thermal and zero-point expansion."]}, "run_times": {"this_property": ["HSE06 single point with band energies (42 atoms, 30 k-points, bands at 7 k-points): 18 s on 16 vCPUs (AMD EPYC).", "r²SCAN+rVV10 single point with independent-particle optics (42 atoms, 48 k-points, 24-point k-mesh for the optics, 155 bands, k·p interpolation between the k-points): 26 s on 16 vCPUs (AMD EPYC).", "r²SCAN+rVV10 single point with independent-particle optics (42 atoms, 48 k-points, 1 k-point for the optics, 58 empty bands): 16 s on 16 vCPUs (Intel Xeon).", "Together these used 16 vCPU-minutes."]}}